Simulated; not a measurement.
{"formula": "CsTl2VCl6", "space_group": "R-3", "property": "refractive index and optical absorption", "method": {"name": "r²SCAN+U+rVV10 by independent particles, moved to HSE06's gap, without excitons, local fields, phonons or spin–orbit coupling", "program": "dft", "known_error": "We have no test on magnets, and in our tests on 54 other crystals with direct gaps over 1.2 eV, it missed the refractive index measured below the gap by 3% on average."}, "notes": ["In a magnet one shift for all transitions is crude, and those within an ion's own shell, which colour many such crystals, are missing. If p, d or f levels of Tl form a band edge, spin–orbit coupling mixes them, which can brighten a weak or forbidden transition, though not one that parity forbids, and can shrink the spread between polarisations.", "The onsets share the error of HSE06's gap. In our tests on 44 magnetic insulators of 3d metals, HSE06 missed the measured gap, mostly an edge of absorption, by 0.7 eV on average, and was usually too wide.", "Coordinates of k are in the reciprocal axes of the conventional cell.", "The remaining notes are on the crystal's structure and ground state.", "In our tests on five chlorides and bromides, the gap in r²SCAN with a U was up to 1.5 eV too narrow.", "r²SCAN+U+rVV10 can choose the wrong magnetic order, or give one to a crystal that really has none."], "caution": "Some of these results are doubtful; see the notes after them.", "structure": {"cell": {"a": 8.114, "c": 16.381}, "sites": [["Cs", "3a", 0, 0, 0], ["Tl", "6c", 0, 0, 0.2661], ["V", "3b", 0, 0, 0.5], ["Cl", "18f", 0.0179, 0.2492, 0.5844]], "relaxed_in": "r²SCAN+U+rVV10 (U = 1 eV on V)", "starting_structure": "a calculated one from the Alexandria database"}, "values": {"refractive_index_at_long_wavelengths": 1.83, "electronic_permittivity": 3.35, "refractive_index_at_589_nm": 1.87, "refractive_index_at_589_nm_by_polarisation": {"across c": 1.87, "along c": 1.89}, "birefringence_at_long_wavelengths": 0.018, "birefringence_at_589_nm": 0.026, "abbe_number": 24, "onset_of_direct_absorption_at_1_per_μm_eV": 3.65, "onset_above_band_gap_eV": 0.8, "onset_of_direct_absorption_at_10_per_μm_eV": 3.79, "direct_absorption_at_589_nm_per_μm": 0, "efficiency_of_an_ideal_solar_cell_0.5_μm_thick_by_direct_absorption_percent": 1.6}, "ground_state": {"method": "r²SCAN+U+rVV10", "program": "dft", "energy_above_hull_meV_per_atom": 59, "magnetic_order": "ferromagnetic", "kind_of_order_is_decided_in_this_method": false}, "notes_on_the_results": {"notes": ["Every transition is moved up by 1.41 eV, which makes the least direct gap 2.93 eV, as in HSE06. The band gap in HSE06 is 2.85 eV, and without phonons nothing is absorbed between the two.", "The transition across r²SCAN+U+rVV10's least direct gap, at the zone-boundary point k = (0.5, 0, 0.5), is forbidden or nearly so: its Kane energy 2|p|²/m is under 0.01 eV. No transition at that point up to 3.0 eV higher has a mean Kane energy of 1 eV.", "Direct absorption that is under 1 per μm, but can still matter in a thick piece, begins at the least direct gap of 2.93 eV.", "Some polarisation reaches 1 per μm at 2.96 eV, but from 3.08 to 3.62 eV none does, and only at 3.69 eV do they all. By axis, it is first reached at 3.69 eV across c and 2.96 eV along c. In between, the strongest absorption falls back to 0.00 per μm, at 3.36 eV.", "Up to 10 eV, the mean ε₂, smoothed by 0.1 eV, has peaks of 0.67 at 3.8 eV, 0.84 at 4.9 eV, 6.1 at 7.6 eV and 2.1 at 9.7 eV.", "Sunlight (AM1.5G) offers 2.7 mA/cm² above the band gap of 2.85 eV, of which a film 500 nm thick on a mirror, with no reflection at its front, absorbs 0.7 by direct transitions. With only the radiative loss of a perfect absorber with that gap, a film's efficiency would be 1.6%.", "A weaker band lies below the main absorption, and the onset at 1 per μm may be either's.", "The remaining notes are on the crystal's structure and ground state.", "The crystal's relaxation moved far from the starting structure.", "The crystal's relaxation began in space group R3 with 10 atoms in the primitive cell, and ended within 0.03 Å of the higher symmetry of space group R-3.", "The magnetic order is undecided, since the lowest states are too close to rank with confidence. The spins lie 7.2 Å or more apart and hardly couple, so they would be paramagnetic at all but the lowest temperatures.", "The gap depends on the order: in r²SCAN+U+rVV10 and on the same k-points, another state, with opposed spins and no net moment, has a gap that is 0.06 eV wider."]}, "run_times": {"this_property": ["HSE06 single point with band energies (10 atoms, 3×3×3 k-mesh, bands at 3 k-points, spin-polarised): 54 s on 16 vCPUs (Intel Xeon).", "r²SCAN+U+rVV10 single point with independent-particle optics (10 atoms, 6×6×6 k-mesh, 106 bands, k·p interpolation between the k-points, spin-polarised): 38 s on 16 vCPUs (AMD EPYC).", "r²SCAN+U+rVV10 single point with independent-particle optics (10 atoms, 6×6×6 k-mesh, 1 k-point for the optics, 25 empty bands, spin-polarised): 84 s on 16 vCPUs (Intel Xeon).", "Together these used 47 vCPU-minutes."]}}